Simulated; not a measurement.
{"material": "Ir(001) on Sc₂Si₂O₇(110) (thortveitite structure)", "family": "metal films on oxides and halides", "design": {"metal": "Ir(001)", "substrate": "Sc2Si2O7(110)"}, "interface": "Ir(001) on Sc₂Si₂O₇(110) (thortveitite structure)", "metal_structure": "fcc", "model": "A clean film on a clean face, at 0 K. It is strained to a common cell with at least six of its atoms to a layer, and never to a smaller one or a multiple of that, even where the two lattices match, so it usually meets the face at many different sites. The work of adhesion is the work to part them, or twice the metal's surface energy if that is less. The contact angle follows from it by the Young–Dupré equation.", "method": "r²SCAN+rVV10 with PAW at 450 eV, in the DFT code. The learned potential PET-MAD searched for the face's reconstruction and the film's placing, and DFT relaxed the lowest that it found, with the ceramic's lower half held and the film's outer layers rigid. There is no dipole correction. Each material's crystal and surface energy, and an insulator's band edges, were calculated once beforehand, and aren't among this design's timed runs.", "check_against_measurements": {"summary": "The work of adhesion was compared with published wetting, mostly read at second hand (Harding 1970, Ogino 1973, Li 1992, Gladkikh 2015, and others). Nearly all is of liquid drops, whose works were divided by 0.78, the median ratio of the liquids' measured tensions to the calculated surface energies. On 46 pairs, changes were 0.73 J/m² off, against 0.84 for predicting none, but changes of substrate alone were no better than predicting none, and Fe, Co and Ni on silica came out about 1 J/m² too low. So the least change is supported only for a change of metal. A single contact angle, fitted to all pairs, does better, at 0.60. Pairs that reacted in the laboratory were left out, though some are allowed here, such as Ti on MgO. The angle was not scored, and the height and the barrier are unchecked. Three pairs that were found later, on Y₂O₃ and BaTiO₃, were missed by 0.4 to 0.6 J/m², and leave those figures nearly as they are. Only 16 of the listed crystals were compared, so the rest are unchecked, as are films of Sb, Bi and compounds.", "properties": {"work of adhesion": {"bar": "missed, with an error in a change of 0.73 J/m² where at most 0.45 was allowed, and 73% of signs right where 80% were needed", "least_change_taken_as_resolved": "0.8 J/m²"}}, "failed": {"a work of adhesion's change between two substrates": "an error in a change of 0.68 J/m², against a bar of 0.45 and 0.60 for predicting no change"}}, "work_of_adhesion_J_per_m2": 1.24, "work_to_part_J_per_m2": 1.24, "work_to_part_before_sides_relax_J_per_m2": 1.73, "work_to_part_by_PET_MAD_J_per_m2": 0.6, "given_back_as_sides_relax_J_per_m2": {"film": 0.1, "ceramic": 0.39}, "contact_angle_degrees": 131, "metal_surface_energy_J_per_m2": 3.55, "ceramic_surface_energy_mean_of_both_faces_J_per_m2": 1.24, "first_layer_above_highest_ceramic_atom_angstrom": 1.99, "first_layer_to_nearest_ceramic_atom": {"Ir–O": {"least_angstrom": 2.09, "mean_angstrom": 2.51, "film_atoms": 10, "film_atoms_near_the_least": 6, "near_means_within_angstrom": 0.35}, "Ir–Sc": {"least_angstrom": 2.66, "mean_angstrom": 3.12, "film_atoms": 10, "film_atoms_near_the_least": 3, "near_means_within_angstrom": 0.35}, "Ir–Si": {"least_angstrom": 3.17, "mean_angstrom": 3.54, "film_atoms": 10, "film_atoms_near_the_least": 6, "near_means_within_angstrom": 0.35}}, "in_the_top_angstrom_of_a_cell_of_the_bare_face": "2 O, 1 Sc and 1 Si", "area_angstrom2": 74.3, "film_principal_strains": [0.041, -0.0296], "angle_as_laid_between_film_shortest_in_plane_bond_and_face_shortest_repeat_degrees": 11.0, "k_mesh": [5, 2, 1], "electron_barrier_with_HSE06_edges_eV": 2.46, "ceramic_HSE06_gap_on_its_mesh_eV": 6.42, "barrier_range_over_the_middle_atoms_eV": 0.52, "barrier_definition": "The bulk's HSE06 conduction edge, lined up on the electrostatic potential at the slab's middle atoms, less the slab's r²SCAN+rVV10 Fermi level. The range is the span of those atoms' line-ups. That span is between single sites of a thin, relaxed slab, and isn't the mean's error. In 173 test designs the innermost atoms alone moved the mean by at most about 0.25 eV.", "bulk_HSE06_and_r2SCAN_edges_seconds_on_16_CPUs": 15, "crystals": ["Sc₂Si₂O₇ is indexed in C2/m, with a = 6.503 Å, b = 8.477 Å, c = 4.677 Å, β = 102.8°, as DFT relaxed it. It started from the Crystallography Open Database's entry 1528085, which PET-MAD relaxed first."], "structure_relaxed_by_PET_MAD": {"cell_angstrom": [[-0.718, 5.293, 0.0], [-14.03, 0.0, 0.0], [0.0, 0.0, 27.955]], "elements": ["O", "O", "O", "O", "O", "O", "Sc", "Sc", "Sc", "Si", "Si", "Si", "O", "O", "O", "O", "O", "O", "O", "O", "O", "Si", "Si", "Si", "Sc", "Sc", "Sc", "O", "O", "O", "O", "O", "O", "O", "O", "O", "O", "O", "O", "Sc", "Sc", "Sc", "Si", "Si", "Si", "O", "O", "O", "O", "O", "O", "O", "O", "O", "Si", "Si", "Si", "Sc", "Sc", "Sc", "O", "O", "O", "O", "O", "O", "Ir", "Ir", "Ir", "Ir", "Ir", "Ir", "Ir", "Ir", "Ir", "Ir", "Ir", "Ir", "Ir", "Ir", "Ir", "Ir", "Ir", "Ir", "Ir", "Ir", "Ir", "Ir", "Ir", "Ir", "Ir", "Ir", "Ir", "Ir", "Ir", "Ir", "Ir", "Ir", "Ir", "Ir", "Ir", "Ir", "Ir", "Ir", "Ir", "Ir"], "positions_angstrom": [[-7.572, 2.841, 5.71], [-2.895, 2.841, 5.71], [-12.248, 2.841, 5.71], [-4.588, 0.569, 5.5], [-13.941, 0.569, 5.5], [-9.265, 0.569, 5.5], [-6.718, 4.608, 6.15], [-2.041, 4.608, 6.15], [-11.395, 4.608, 6.15], [-8.347, 1.584, 6.372], [-3.671, 1.584, 6.372], [-13.024, 1.584, 6.372], [-7.261, 0.571, 7.137], [-2.584, 0.571, 7.137], [-11.938, 0.571, 7.137], [-9.28, 2.179, 7.575], [-4.604, 2.179, 7.575], [-13.957, 2.179, 7.575], [-6.113, 4.307, 8.031], [-1.436, 4.307, 8.031], [-10.79, 4.307, 8.031], [-5.221, 3.122, 8.72], [-0.545, 3.122, 8.72], [-9.898, 3.122, 8.72], [-6.827, 0.227, 9.165], [-2.15, 0.227, 9.165], [-11.504, 0.227, 9.165], [-8.7, 3.803, 9.593], [-4.024, 3.803, 9.593], [-13.377, 3.803, 9.593], [-6.17, 2.132, 9.595], [-1.494, 2.132, 9.595], [-10.847, 2.132, 9.595], [-8.229, 0.982, 10.553], [-3.536, 0.998, 10.525], [-12.896, 0.973, 10.717], [-6.463, 4.698, 10.809], [-1.732, 4.597, 10.701], [-11.102, 4.622, 10.77], [-7.582, 2.9, 11.069], [-2.91, 2.921, 11.07], [-12.23, 2.895, 11.124], [-9.834, 5.311, 11.524], [-5.162, 5.372, 11.509], [-14.543, 5.228, 11.572], [-8.921, 4.224, 12.327], [-4.283, 4.237, 12.26], [-13.622, 4.105, 12.332], [-4.903, 1.243, 12.565], [-0.602, 0.776, 12.702], [-9.732, 1.075, 12.574], [-7.169, 2.469, 13.048], [-2.285, 2.802, 13.096], [-11.759, 2.478, 13.213], [-5.921, 1.69, 13.736], [-1.432, 1.603, 13.798], [-10.586, 1.529, 13.861], [-8.16, 3.901, 14.241], [-3.605, 3.97, 14.204], [-12.967, 3.722, 14.304], [-9.569, 2.474, 14.717], [-5.256, 2.861, 14.65], [-0.302, 2.243, 14.756], [-6.316, 0.348, 14.556], [-2.495, 0.644, 14.559], [-11.15, 0.168, 14.574], [-9.197, 5.286, 16.817], [-9.527, 7.934, 16.685], [-12.291, 7.456, 16.842], [-14.96, 6.905, 16.756], [-17.746, 6.315, 16.682], [-20.498, 5.767, 16.694], [-11.913, 4.8, 16.655], [-14.672, 4.274, 16.811], [-18.017, 8.972, 16.861], [-20.798, 8.432, 16.662], [-7.606, 4.177, 18.557], [-7.988, 6.875, 18.588], [-10.725, 6.378, 18.673], [-13.452, 5.872, 18.614], [-16.18, 5.339, 18.642], [-18.962, 4.739, 18.595], [-11.088, 9.035, 18.608], [-13.788, 8.549, 18.628], [-16.509, 7.945, 18.668], [-19.26, 7.348, 18.573], [-9.168, 5.304, 20.538], [-9.527, 7.951, 20.538], [-12.261, 7.421, 20.538], [-14.995, 6.892, 20.538], [-17.729, 6.363, 20.538], [-20.463, 5.833, 20.538], [-11.902, 4.775, 20.538], [-14.636, 4.245, 20.538], [-18.088, 9.009, 20.538], [-20.822, 8.48, 20.538], [-7.621, 4.245, 22.455], [-7.98, 6.892, 22.455], [-10.714, 6.363, 22.455], [-13.448, 5.833, 22.455], [-16.183, 5.304, 22.455], [-18.917, 4.775, 22.455], [-11.073, 9.009, 22.455], [-13.808, 8.48, 22.455], [-16.542, 7.951, 22.455], [-19.276, 7.421, 22.455]]}, "structure_relaxed_by_DFT": {"cell_angstrom": [[-0.718, 5.293, 0.0], [-14.03, 0.0, 0.0], [0.0, 0.0, 27.955]], "elements": ["O", "O", "O", "O", "O", "O", "Sc", "Sc", "Sc", "Si", "Si", "Si", "O", "O", "O", "O", "O", "O", "O", "O", "O", "Si", "Si", "Si", "Sc", "Sc", "Sc", "O", "O", "O", "O", "O", "O", "O", "O", "O", "O", "O", "O", "Sc", "Sc", "Sc", "Si", "Si", "Si", "O", "O", "O", "O", "O", "O", "O", "O", "O", "Si", "Si", "Si", "Sc", "Sc", "Sc", "O", "O", "O", "O", "O", "O", "Ir", "Ir", "Ir", "Ir", "Ir", "Ir", "Ir", "Ir", "Ir", "Ir", "Ir", "Ir", "Ir", "Ir", "Ir", "Ir", "Ir", "Ir", "Ir", "Ir", "Ir", "Ir", "Ir", "Ir", "Ir", "Ir", "Ir", "Ir", "Ir", "Ir", "Ir", "Ir", "Ir", "Ir", "Ir", "Ir", "Ir", "Ir", "Ir", "Ir"], "positions_angstrom": [[-7.572, 2.841, 5.71], [-2.895, 2.841, 5.71], [-12.248, 2.841, 5.71], [-4.588, 0.569, 5.5], [-13.941, 0.569, 5.5], [-9.265, 0.569, 5.5], [-6.718, 4.608, 6.15], [-2.041, 4.608, 6.15], [-11.395, 4.608, 6.15], [-8.347, 1.584, 6.372], [-3.671, 1.584, 6.372], [-13.024, 1.584, 6.372], [-7.261, 0.571, 7.137], [-2.584, 0.571, 7.137], [-11.938, 0.571, 7.137], [-9.28, 2.179, 7.575], [-4.604, 2.179, 7.575], [-13.957, 2.179, 7.575], [-6.113, 4.307, 8.031], [-1.436, 4.307, 8.031], [-10.79, 4.307, 8.031], [-5.221, 3.122, 8.72], [-0.545, 3.122, 8.72], [-9.898, 3.122, 8.72], [-6.827, 0.227, 9.165], [-2.15, 0.227, 9.165], [-11.504, 0.227, 9.165], [-8.7, 3.803, 9.593], [-4.024, 3.803, 9.593], [-13.377, 3.803, 9.593], [-6.17, 2.132, 9.595], [-1.494, 2.132, 9.595], [-10.847, 2.132, 9.595], [-8.234, 0.987, 10.524], [-3.544, 1.004, 10.48], [-12.907, 0.975, 10.697], [-6.468, 4.703, 10.797], [-1.738, 4.59, 10.676], [-11.106, 4.627, 10.752], [-7.588, 2.902, 11.074], [-2.926, 2.922, 11.075], [-12.237, 2.898, 11.126], [-9.842, 5.326, 11.507], [-5.168, 5.396, 11.486], [-14.563, 5.238, 11.554], [-8.926, 4.242, 12.306], [-4.285, 4.276, 12.246], [-13.641, 4.118, 12.312], [-4.905, 1.322, 12.488], [-0.656, 0.799, 12.649], [-9.739, 1.116, 12.529], [-7.203, 2.463, 13.042], [-2.293, 2.842, 13.076], [-11.776, 2.493, 13.175], [-5.919, 1.709, 13.69], [-1.458, 1.628, 13.761], [-10.6, 1.548, 13.82], [-8.178, 3.938, 14.226], [-3.62, 4.006, 14.203], [-12.99, 3.738, 14.282], [-9.594, 2.494, 14.68], [-5.27, 2.883, 14.604], [-0.301, 2.237, 14.704], [-6.247, 0.332, 14.476], [-2.541, 0.692, 14.521], [-11.166, 0.184, 14.518], [-9.158, 5.267, 16.759], [-9.476, 7.92, 16.641], [-12.274, 7.452, 16.781], [-14.919, 6.9, 16.695], [-17.718, 6.31, 16.643], [-20.479, 5.755, 16.647], [-11.876, 4.792, 16.624], [-14.627, 4.272, 16.756], [-18.015, 8.968, 16.816], [-20.761, 8.428, 16.63], [-7.576, 4.186, 18.512], [-7.958, 6.858, 18.526], [-10.687, 6.357, 18.584], [-13.429, 5.849, 18.55], [-16.158, 5.32, 18.568], [-18.928, 4.745, 18.535], [-11.053, 9.015, 18.538], [-13.756, 8.515, 18.57], [-16.478, 7.935, 18.583], [-19.237, 7.353, 18.52], [-9.138, 5.288, 20.472], [-9.497, 7.935, 20.472], [-12.231, 7.406, 20.472], [-14.965, 6.876, 20.472], [-17.7, 6.347, 20.472], [-20.434, 5.818, 20.472], [-11.872, 4.759, 20.472], [-14.606, 4.23, 20.472], [-18.059, 8.994, 20.472], [-20.793, 8.464, 20.472], [-7.591, 4.23, 22.39], [-7.95, 6.876, 22.39], [-10.685, 6.347, 22.39], [-13.419, 5.818, 22.39], [-16.153, 5.288, 22.39], [-18.887, 4.759, 22.39], [-11.044, 8.994, 22.39], [-13.778, 8.464, 22.39], [-16.512, 7.935, 22.39], [-19.246, 7.406, 22.39]]}, "run_times": ["search of a film's placings with PET-MAD (106 atoms): 118 s on 16 vCPUs (AMD EPYC).", "r²SCAN+rVV10 relaxation of a slab, 5 runs (40 to 106 atoms): 54 to 356 s each on 16 vCPUs (AMD EPYC).", "r²SCAN+rVV10 levels of a slab (106 atoms): 76 s on 16 vCPUs (Intel Xeon)."]}